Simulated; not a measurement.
{"formula": "La2Pt2Cu", "space_group": "Immm", "property": "plasma frequency and Fermi velocity", "method": {"name": "r²SCAN", "program": "The DFT code and BoltzTraP2 26.3.1", "known_error": "In our tests on 28 metals, its plasma frequencies missed the measured ones by 13% in the median and were mostly too high, most of all in the magnets Fe and FeSn, at 1.7 and 2.6 times the measured."}, "notes": ["BoltzTraP2 interpolated the bands from 766 irreducible k-points. The sums over the Fermi surface are at 300 K, without spin–orbit coupling. The plasma frequency is Drude's, unscreened. All electrons are taken to have one mean free path λ, which isn't calculated. Correlations that make electrons heavier are left out."], "values": {"plasma_frequency_eV": 3.81, "rms_fermi_velocity_1e5_m_per_s": 4.1, "resistivity_times_mean_free_path_1e-16_ohm_m2": 15.2, "lowest_plasma_frequency_eV": 3.33, "highest_plasma_frequency_eV": 4.52, "resistivity_times_mean_free_path_along_best_axis_1e-16_ohm_m2": 10.8, "resistivity_times_mean_free_path_along_worst_axis_1e-16_ohm_m2": 20.0}, "structure": {"cell": {"a": 4.527, "b": 5.699, "c": 8.623}, "sites": [["La", "4i", 0, 0, 0.3084], ["Pt", "4g", 0, 0.2486, 0], ["Cu", "2b", 0, 0.5, 0.5]], "relaxed_in": "r²SCAN", "starting_structure": "a calculated one from the Alexandria database"}, "ground_state": {"method": "r²SCAN", "program": "dft", "energy_above_hull_meV_per_atom": 99, "magnetic_order": "none"}, "notes_on_the_results": {"notes": ["The plasma frequency is 4.52 eV along a, 3.45 along b and 3.33 along c, with a root mean square of 3.81. On their own k-mesh, these sums have 0.73 states per eV and atom at the Fermi level.", "The resistivity times λ is 10.8 × 10⁻¹⁶ Ω m² along a, 18.2 along b and 20.0 along c, with a harmonic mean of 15.2."]}, "run_times": {"this_property": ["r²SCAN single point with band energies, 4 runs (5 atoms, 576 k-points): from 9 s (bands at 115 k-points) to 42 s (bands at 320 k-points) on 4 vCPUs, summing to 1.7 min.", "r²SCAN single point with band energies (5 atoms, 576 k-points, bands at 766 k-points): 9 s on 16 vCPUs (AMD EPYC).", "BoltzTraP2, band interpolation and Boltzmann transport, 3 runs (5 atoms, 4 bands): from 4 s (115 irreducible k-points) to 7 s (766 irreducible k-points) on 4 vCPUs (Intel Xeon), summing to 16 s.", "Together these used 10 vCPU-minutes."]}}